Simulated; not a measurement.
{"formula": "K4UO5", "space_group": "P-1", "property": "Seebeck coefficient against doping and temperature", "of": {"carriers": "holes"}, "method": {"name": "Boltzmann equation at a constant relaxation time, on r²SCAN's bands with spin–orbit coupling", "program": "The DFT code and BoltzTraP2 26.3.1", "known_error": "In our only tests with gaps over 1 eV in r²SCAN, on three oxides and TiCoSb, whose gaps reach 2.2 eV, it fell short of all 14 measured coefficients, typically by a third. Our checks add no k-points between the lines that a note describes, so a value can occasionally be off by several times what they show, above all where many bands cross near an edge, as in a supercell."}, "notes": ["Each mass is that of one parabolic band with as many holes and the same conductivity or Seebeck coefficient.", "The values without an axis are for grains of all orientations side by side. In so low a symmetry the axes are the conductivity's principal ones, which are found anew at each doping and temperature.", "While one sign of carrier conducts, the coefficient depends on how the relaxation time changes with energy, and not on its length. The second set of values has scattering in proportion to the density of states, which in doped crystals missed measurements by more, nearly always falling short, and sometimes had the wrong sign.", "Doping only moves the Fermi level in the static crystal's bands, which is crude at 10²¹ per cm³. Phonon drag and polarons are left out, and whether the crystal can be so doped or so heated isn't calculated.", "The remaining notes are on the crystal's structure and ground state.", "Where empty 5f levels set the gap, that in r²SCAN can be far narrower than a hybrid functional's, and we haven't tested it against measurement.", "With spin–orbit coupling a gap in r²SCAN is usually too narrow, so it needn't be nearer the real one than the gap without."], "caution": "Some of these results are doubtful; see the notes after them.", "structure": {"cell": {"a": 6.451, "b": 6.474, "c": 9.714, "alpha": 108.86, "beta": 101.41, "gamma": 102.36}, "sites": [["K", "1a", 0, 0, 0], ["K", "1f", 0.5, 0, 0.5], ["K", "2i", 0.0008, 0.1979, 0.4031], ["K", "2i", 0.4813, 0.1963, 0.9034], ["K", "2i", 0.4963, 0.6113, 0.6973], ["U", "2i", 0.0055, 0.5949, 0.1963], ["O", "2i", 0.1814, 0.4305, 0.0352], ["O", "2i", 0.198, 0.2554, 0.6931], ["O", "2i", 0.1984, 0.716, 0.8415], ["O", "2i", 0.2068, 0.9077, 0.2362], ["O", "2i", 0.2113, 0.592, 0.3896]], "relaxed_in": "r²SCAN", "starting_structure": "a calculated one from the Materials Project"}, "values": {"net_doping_per_cm3": [1e+18, 1e+19, 1e+20, 1e+21], "seebeck_coefficient_microvolt_per_K": {"300 K": [757, 558, 361, 168], "600 K": [805, 607, 408, 208], "900 K": [822, 624, 425, 224]}, "seebeck_coefficient_with_scattering_by_density_of_states_microvolt_per_K": {"300 K": [698, 500, 302, 115], "600 K": [775, 576, 378, 180], "900 K": [804, 606, 407, 207]}, "seebeck_coefficient_by_axis_microvolt_per_K": {"best conducting": {"300 K": [756, 557, 360, 166], "600 K": [799, 601, 402, 201], "900 K": [815, 616, 418, 216]}, "second": {"300 K": [756, 558, 361, 170], "600 K": [811, 613, 414, 215], "900 K": [832, 634, 435, 235]}, "third": {"300 K": [765, 566, 369, 182], "600 K": [829, 630, 432, 234], "900 K": [844, 646, 447, 246]}}, "conductivity_over_relaxation_time_1e18_per_ohm_m_s": {"300 K": [0.0015, 0.015, 0.15, 1.3], "600 K": [0.00077, 0.0077, 0.076, 0.69], "900 K": [0.0005, 0.005, 0.05, 0.46]}, "conductivity_over_relaxation_time_by_axis_1e18_per_ohm_m_s": {"best conducting": {"300 K": [0.0032, 0.032, 0.31, 2.6], "600 K": [0.0016, 0.016, 0.15, 1.4], "900 K": [0.00099, 0.0099, 0.098, 0.9]}, "second": {"300 K": [0.00095, 0.0095, 0.093, 0.78], "600 K": [0.00049, 0.0049, 0.048, 0.44], "900 K": [0.00033, 0.0033, 0.033, 0.31]}, "third": {"300 K": [0.00045, 0.0045, 0.044, 0.36], "600 K": [0.00026, 0.0026, 0.025, 0.24], "900 K": [0.00019, 0.0019, 0.019, 0.18]}}, "undoped_seebeck_coefficient_microvolt_per_K": {"900 K": 1137}, "undoped_seebeck_coefficient_with_scattering_by_density_of_states_microvolt_per_K": {"900 K": 1211}, "undoped_seebeck_coefficient_by_axis_microvolt_per_K": {"best conducting": {"900 K": 1162}, "second": {"900 K": 1100}, "third": {"900 K": 1078}}, "undoped_conductivity_over_relaxation_time_1e18_per_ohm_m_s": {"900 K": 2.7e-06}, "undoped_conductivity_over_relaxation_time_by_axis_1e18_per_ohm_m_s": {"best conducting": {"900 K": 5.3e-06}, "second": {"900 K": 1.8e-06}, "third": {"900 K": 1.1e-06}}, "undoped_carriers_of_each_sign_per_cm3": {"900 K": 5100000000000000.0}, "fermi_level_below_the_valence_band_top_eV": {"300 K": [-0.18, -0.12, -0.06, 0.01], "600 K": [-0.41, -0.3, -0.18, -0.05], "900 K": [-0.66, -0.48, -0.3, -0.12]}, "conductivity_mass_in_electron_masses": {"300 K": [18, 18, 19, 22], "600 K": [37, 37, 37, 41], "900 K": [56, 56, 57, 61]}, "seebeck_mass_in_electron_masses": {"300 K": [7.7, 7.7, 7.7, 7.3], "600 K": [5.6, 5.6, 5.5, 5.1], "900 K": [4.3, 4.3, 4.2, 3.9]}, "highest_power_factor_over_relaxation_time_1e10_W_per_m_K2_s": {"300 K": 3.6, "600 K": 3.0, "900 K": 2.3}, "doping_at_that_power_factor_per_cm3": {"300 K": 8e+20, "600 K": 1e+21, "900 K": 1e+21}, "seebeck_coefficient_at_that_power_factor_microvolt_per_K": {"300 K": 187, "600 K": 208, "900 K": 224}, "gap_of_these_bands_eV": 2.15}, "ground_state": {"method": "r²SCAN", "program": "dft", "energy_above_hull_meV_per_atom": 0, "magnetic_order": "none"}, "notes_on_the_results": {"notes": ["Those differ slightly, which adds to the error of any difference between the runs, and can by itself fail a check.", "The holes are so heavy that they may hop rather than move in bands, which the calculation assumes.", "The bands have a gap of 2.15 eV, against a gap of 2.41 eV without spin–orbit coupling. r²SCAN puts empty f bands too low and filled ones too high, so these results would be unreliable if the narrow f bands of U lay near a band edge, which this calculation doesn't tell.", "Within 0.3 eV of their top, the valence bands have maxima at the zone-boundary point k = (0.5, 0, −0.5) (one valley), at the zone-boundary point k = (0.5, 0, 0) (one valley, 0.05 eV lower) and at the zone-boundary point k = (0, 0.5, 0) (one valley, 0.12 eV lower). Here k is in the reciprocal axes of the conventional cell. Valleys with a barrier of under 15 meV between them count as one. Where two bands cross, the interpolation can make the crossing look like a valley.", "The sums count the calculated bands' states within 1.2 eV of the band edges, with BoltzTraP2's limit on the Fermi function's argument (fd._FD_XMAX) set to 60. For the second set, our script finds the mean squared velocity at each energy in bins of 0.005 meV, on up to eight randomly shifted k-meshes.", "BoltzTraP2 interpolated the bands from 484 k-points that symmetry leaves distinct, and misses further points near the edges by about 1 meV. The crystal's lattice planes lie up to 8.8 Å apart, so each k-point near a band edge was put on a line of 16 across the zone, at right angles to those planes. As a check, the sums were repeated with lines of half as many, and with a Fourier series that is smoother from one line to the next, each time with other random shifts. That changes the given tables of Seebeck coefficients and conductivities by 1% or less, with a coefficient's size taken as at least 86 μV/K and at most 500.", "The undoped values hang on the gap, and the coefficient above all on the assumption that electrons and holes have the same relaxation time. At 900 K they hold only for a perfect crystal, since a real one's defects can outnumber so few carriers. At 300 and 600 K so few carriers cross the gap that they aren't given.", "The highest power factor is sought among the dopings of 10¹⁷ to 10²¹ per cm³ that give the coefficient the carriers' own sign, and leave the Fermi level within 0.5 eV of the gap. At 600 and 900 K it is still rising at one of those limits.", "The remaining notes are on the crystal's structure and ground state.", "Learned potentials relaxed some other structures of this formula and put them higher, and DFT didn't calculate them, so one may still be lower."]}, "run_times": {"this_property": ["r²SCAN+SOC single point with band energies, 2 runs (20 atoms, 36 k-points): 40 s (bands at 62 k-points) and 55 s (bands at 40 k-points) on 16 vCPUs.", "r²SCAN+SOC single point with band energies, 2 runs (20 atoms, 36 k-points, bands at 214 k-points): 14 to 18 min each on 16 vCPUs (Intel Xeon).", "BoltzTraP2, band interpolation and Boltzmann transport, 3 runs (20 atoms, 17 bands): from 13 s (244 irreducible k-points) to 22 s (484 irreducible k-points) on 4 vCPUs (AMD EPYC), summing to 56 s.", "BoltzTraP2, band interpolation and search for valleys (20 atoms, 17 bands, 62 irreducible k-points): 3 s on 4 vCPUs (AMD EPYC).", "Together these used 9.0 vCPU-hours."]}}